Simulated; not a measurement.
{"formula": "Ba2ZnGe2O7", "space_group": "P-42_1m", "property": "point defect", "of": {"defect": "interstitial H"}, "method": {"name": "r²SCAN supercell at one k-point, searched from several starting structures in PBEsol, relaxed in VASP, given its energies by single points in our DFT code, corrected for its size, and set against HSE06's band edges", "program": "VASP 6.6.1 for the supercells' structures, with our DFT code for their energies, our DFT code for the band edges and the permittivity, and pydefect 0.10.1 for the correction", "known_error": "Hydrogen's levels were 0.07 eV from measured ones on average in eight semiconductors, though in wide gaps it came out deep where a shallow state is also seen; formation energies were 0.5 eV off for Schottky and Frenkel pairs, nearly all in halides, and a like calculation of neutral oxygen vacancies was 0.8 eV off. All those tests but the oxygen vacancies' had VASP's energies for the supercells, and not our DFT code's. The cells weren't relaxed again in our DFT code, which would usually change the energies only slightly."}, "notes": ["Charges from +1 to −1 were calculated, in a supercell of 48 atoms whose images lie 10.1 Å apart. There, at one mean-value k-point, away from Γ, VASP relaxed twelve defect structures with PBEsol, and then, with r²SCAN, the best at each charge that the defect held. A relaxation stops, often at its first step in the second functional, once it is predicted to gain under 4 meV more in the first or 8 meV in the second, and that gain is counted. One that runs out of steps may have up to 50 meV left. The size correction (after Kumagai and Oba) uses a static permittivity of 7.9 to 9.5 by axis.", "Only its likeliest places were calculated, so a lower one may have been missed. Only the nearest neighbours are listed, so longer bonds may be left out. HSE06 often makes so wide a gap too narrow, by a few tenths of an eV or, in the widest, by over 2 eV, so levels may lie further from one edge or both than is given, and one just inside the true gap may be missed. The edges' error also passes into the formation energies of charged states, and of those with a shallow or localised carrier.", "The remaining notes are on the crystal's structure and ground state.", "The gap in r²SCAN is typically 20 to 30% too narrow, by our tests."], "caution": "Some of these results are doubtful; see the notes after them.", "values": {"host_band_gap_eV": 5.04, "stable_charges": [1, -1], "transition_levels": [{"charges": "+1/-1", "above_valence_band_eV": 3.68, "below_conduction_band_eV": 1.36}], "formation_energy_with_fermi_level_at_valence_band_top_eV": {"+1": -1.87, "-1": 5.49}, "formation_energy_with_fermi_level_in_mid_gap_eV": 0.65, "growth_for_these_energies": {"favours_the_defect": "most", "chemical_potentials_from_elements_at_0_K_eV": {"H": -0.71}, "in_equilibrium_with": ["H₂ gas at 1000 K and 1 bar"]}}, "structure": {"cell": {"a": 8.364, "c": 5.574}, "sites": [["Ba", "4e", 0.1652, 0.6652, 0.4924], ["Zn", "2a", 0, 0, 0], ["Ge", "4e", 0.3587, 0.8587, 0.0387], ["O", "2c", 0, 0.5, 0.8421], ["O", "4e", 0.3614, 0.8614, 0.7295], ["O", "8f", 0.0798, 0.183, 0.8134]], "relaxed_in": "r²SCAN", "starting_structure": "a calculated one from the Materials Project"}, "ground_state": {"method": "r²SCAN", "program": "our DFT code", "energy_above_hull_meV_per_atom": 0, "magnetic_order": "none"}, "notes_on_the_results": {"notes": ["Aligned by the mean electrostatic potential, HSE06's valence-band top lies 0.92 eV below r²SCAN's, and its conduction-band bottom 0.37 eV above r²SCAN's, whose gap is 3.75 eV with the supercell's settings. Unless it is said below, a deep level stays put while those edges move, so its depth changes by that edge's shift.", "The formation energies and levels are from single points in our DFT code with r²SCAN, at the same k-point, on the structures that VASP relaxed: the perfect cell's and the defect's at charges of +1, 0 and −1, and also as the trapped electron distorts it. The elements' energies are our DFT code's too, as the chemical potentials are. The structures, the spins, the orbitals that decide which states count and the relaxation that follows a capture are VASP's. So are r²SCAN's own gap and band edges above.", "The level (+1/−1) takes more than one electron at once (negative U), and there the charge 0 lies 0.15 eV higher with its electron self-trapped (and its self-interaction taken out).", "At a charge of +1, it has 1 O at 1.02 Å. At a charge of −1, it has 1 Ge at 1.64 Å.", "The following capture's numbers are only for information, and aren't settled, since one of its two states is never stable. At a charge of 0 the defect can capture a hole from the valence-band top, which frees 3.83 eV. The atoms then move, by 5.3 amu^½ Å in mass-weighted distance, and give 2.11 eV to phonons, so the emission peaks at 1.72 eV. Of that relaxation, 0.41 eV is the correction for the cell's size, mostly for the ions' polarisation beyond it. The motion and its forces are only those within the cell. By the forces that set off that motion, the phonons' mean energy is 52 meV, and so the Huang–Rhys factor is 41. That makes the band 0.78 eV wide at half its height in the cold, and 0.89 eV at 300 K. The two states' parabolas cross 0.35 eV up, which is the classical barrier to capture without light. Any error in HSE06's gap passes into these energies. This capture is at the level (+1/0), 3.83 eV above the valence-band top and 1.21 eV below the conduction-band bottom. That isn't among the levels above, since the state at a charge of 0 misses being stable by 0.15 eV where it comes nearest. In that state the electron traps itself. 35% of its orbital is on one Ge, with 49% in all on three O nearby. The Ge's 4 bonds to O, of 1.74 to 1.81 Å, lengthen by between 0.06 and 0.20 Å. The Ge moves 0.31 Å relative to those neighbours.", "With the Fermi level at the valence-band top, the formation energy is 1.96 eV at a charge of 0. By these runs that charge is never stable.", "H₂ is taken as no richer than at 1000 K and 1 bar, and all else is at 0 K. Steam and hydrogen's other gaseous compounds are counted only as solids at 0 K, so in a crystal that hydrogen reduces easily the true formation energy is higher. With the Fermi level less than 1.87 eV above the valence-band top its energy is below zero, so it would form until it had pushed the Fermi level back."]}, "run_times": {"this_property": ["Our DFT code, r²SCAN single point, 6 runs: from 20 s (24 atoms, 24 k-points) to 45 s (49 atoms, 1 k-point, spin-polarised) on 4 vCPUs, summing to 2.9 min.", "Our DFT code, HSE06 single point (24 atoms, 16 k-points): 74 s on 16 vCPUs (AMD EPYC).", "Our DFT code, r²SCAN single point with band energies, 2 runs (24 atoms, 54 k-points): 30 s (bands at 4 k-points) and 44 s (bands at 12 k-points) on 4 vCPUs.", "Our DFT code, r²SCAN DFPT Γ-point phonons, permittivity and Born charges with their ground state (24 atoms, 24 k-points, further k-points of its own for the field's response): 79 s on 16 vCPUs (AMD EPYC).", "pydefect, finite-size charge corrections, 17 runs: 1 to 3 s each on 4 vCPUs (AMD EPYC), summing to 41 s.", "Its runs, timed or not, include those on the perfect crystal, and any on an element, but not those behind its hull of competing phases."]}}